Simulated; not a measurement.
{"formula": "Bi4GeTe7", "space_group": "P-3m1", "property": "dielectric response", "method": {"name": "r²SCAN perturbation theory for the field, and r²SCAN+rVV10 finite displacements for the vibrations, at 0 K", "program": "dft", "known_error": "In our tests against measurements, in r²SCAN, electronic permittivities were typically 5% off (81 crystals)."}, "notes": ["The remaining notes are on the crystal's structure and ground state.", "Without spin–orbit coupling, the gap in r²SCAN+rVV10 of a compound of Pb, Bi or Po can be far wider than the real one, as it is in PbTe and Bi₂Te₃.", "With spin–orbit coupling a gap in r²SCAN+rVV10 is usually too narrow, so it needn't be nearer the real one than the gap without."], "caution": "Some of these results are doubtful; see the notes after them.", "structure": {"cell": {"a": 4.359, "c": 24.436}, "sites": [["Bi", "2d", "1/3", "2/3", 0.1523], ["Bi", "2d", "1/3", "2/3", 0.4159], ["Ge", "1a", 0, 0, 0], ["Te", "1b", 0, 0, 0.5], ["Te", "2c", 0, 0, 0.2231], ["Te", "2d", "1/3", "2/3", 0.6549], ["Te", "2d", "1/3", "2/3", 0.9329]], "relaxed_in": "r²SCAN+rVV10", "starting_structure": "a calculated one from the Materials Project"}, "values": {"static_permittivity": null, "electronic_permittivity": null, "ionic_permittivity": null, "refractive_index": null, "principal_refractive_indices": null, "birefringence": null, "reflectance_below_the_gap": null, "electronic_polarisability_Å3_per_formula_unit": null, "static_permittivity_tensor": null, "electronic_permittivity_tensor": null, "born_charges_e": null, "infrared_active_frequencies_cm-1": null, "permittivity_that_each_adds": null, "other_optical_frequencies_cm-1": null, "highest_polar_longitudinal_frequency_cm-1": null}, "ground_state": {"method": "r²SCAN+rVV10", "program": "dft", "energy_above_hull_meV_per_atom": 11, "magnetic_order": "none"}, "notes_on_the_results": {"notes": ["The numbers that follow are only as calculated, and are too unsure to count as results. The response to a field didn't converge with the k-points. The DFT code puts the error of ε∞ at 2.9.", "Electronic permittivity ε∞, with the ions held: 30.87 in the plane of a and b and 20.44 along c, with a mean of 27.39. Well below the gap and above the vibrations, the mean gives a refractive index of 5.234, and the birefringence is 1.034, with the lower index for a field along c.", "Born charges in e, as means over directions, with their range over an element's sites: Bi +6.09 to +6.39, Ge +6.43, Te −5.90 to −3.35.", "The static permittivity is too unsure to count as a result. A polar vibration, at 12 cm⁻¹, is too near zero to tell whether the crystal would distort, since for such a vibration a real frequency under 20 cm⁻¹ can't be told from an imaginary one. As calculated, the static permittivity would be 531 in the plane of a and b and 28.2 along c, with a mean of 364. The polar vibrations' mean frequency, weighted by what each adds and taken over inverse squares, is only roughly 18 cm⁻¹.", "Optical vibrations at Γ, without the longitudinal shift, run from 12 to 152 cm⁻¹, and number 33. The lowest optical vibration's kinetic energy is 59% Bi, 29% Te and 12% Ge, and the highest one's 55% Ge, 30% Te and 15% Bi. With the field that a long polar wave brings, the highest frequency in any direction is 153 cm⁻¹, and that vibration's kinetic energy is 70% Ge and 26% Te.", "Spin–orbit coupling closes the gap in r²SCAN+rVV10, so these values, which leave it out, may be far off."]}, "run_times": {"this_property": ["r²SCAN+rVV10 finite-difference Γ-point phonons with their ground state, 2 runs (12 atoms): 4.7 min (144 k-points) and 17 min (441 k-points) on 16 vCPUs (AMD EPYC).", "r²SCAN DFPT permittivity and Born charges with their ground state (12 atoms, 144 k-points, 432-point k-mesh for the field's response in a reduced basis): 11 min on 16 vCPUs (Intel Xeon).", "r²SCAN DFPT permittivity and Born charges with their ground state (12 atoms, 441 k-points, 1,056-point k-mesh for the field's response in a reduced basis): 15 min on 32 vCPUs (AMD EPYC).", "Together these used 17 vCPU-hours."]}}